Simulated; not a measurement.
{"formula": "Hf8C4N", "space_group": "R-3m", "property": "surface energy and work function", "of": {"face": "(0 0 0 1)", "termination": "half a plane of N, with 4 Hf at 1.38 Å beneath it as cut"}, "method": {"name": "r²SCAN on a slab", "program": "dft", "known_error": "In our r²SCAN tests, work functions were 0.2 eV too low on average and up to 0.7 (37 faces of 16 crystals), and five elements' mean surface energies within 21% of measurement; compounds' are untested."}, "notes": ["The surface stress is rough: in our test on one face of a metal, it went from 0.8 to 1.9 N/m with the mesh and the thickness.", "The cut leaves half of one plane on each side, and a face that ends in a whole plane can have very different values.", "The cut breaks 32.4 Hf–Hf (3.30 to 3.37 Å) and 8.1 Hf–N (2.30 Å) bonds per nm², for the two new faces together.", "The slab is bare and stoichiometric. A learned potential (PET-OMat) chose its cut and starting positions, from which r²SCAN relaxed it. A reconstruction may have been missed, and no other thickness was tried.", "The values leave out spin–orbit coupling."], "structure": {"cell": {"a": 6.535, "c": 15.81}, "sites": [["Hf", "6c", 0, 0, 0.2549], ["Hf", "18h", 0.163, 0.837, 0.5866], ["C", "3a", 0, 0, 0], ["C", "9e", 0.5, 0, 0], ["N", "3b", 0, 0, 0.5]], "relaxed_in": "r²SCAN", "starting_structure": "a calculated one from the Alexandria database", "slab": {"atoms": 52, "thickness_A": 10.5, "surface_cell": {"a": 6.54, "b": 11.32, "gamma": 90.0}}}, "values": {"surface_energy_J_per_m2": 2.2, "work_function_eV": 4.62, "tensile_surface_stress_averaged_over_directions_N_per_m": 1.5, "outer_atoms_move_out_from_slab_middle_A": {"N": -0.32}}, "ground_state": {"method": "r²SCAN", "program": "dft", "energy_above_hull_meV_per_atom": 10, "magnetic_order": "none"}, "notes_on_the_results": {"notes": ["Another cut of this face gives 2.2 J/m², as the mean of its two sides."]}, "run_times": {"this_property": ["The learned potential PET-OMat, first guess at the structure, which DFT may not use (13 atoms): 7 s on 4 vCPUs (Intel Xeon).", "The learned potential PET-OMat, screening and relaxations of candidate slabs, 3 runs (at most 112 atoms): from 41 s (1 face) to 2.6 min (12 faces) on 16 vCPUs (Intel Xeon), summing to 4.0 min.", "r²SCAN relaxation in a fixed cell, 5 runs (cell with vacuum): from 25 s (26 atoms, 36 k-points, 5 steps) to 2.9 min (52 atoms, 24 k-points, 6 steps) on 16 vCPUs, summing to 7.1 min.", "r²SCAN single point, 10 runs: from 18 s (13 atoms, 1,053 k-points) to 2.5 min (39 atoms, 81 k-points, cell with vacuum) on 16 vCPUs, summing to 14 min.", "Together these used 6.6 vCPU-hours.", "These runs were for 5 cuts of its faces together."]}}